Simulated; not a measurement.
{"material": "amorphous Ge₂₁S₇₉", "family": "selector and phase-change alloys", "design": {"base": "S", "second": "Ge", "second_percent": 21, "third": null, "third_percent": 0, "fourth": null, "fourth_percent": 0}, "nominal_atomic_percent": {"Ge": 21.0, "S": 79.0}, "method": "One cell of this glass, which learned potentials quenched from the melt and DFT then relaxed. One cell's values scatter about the glass's. The melts were cooled under a load, which was chosen to bring six trial glasses near their measured densities. So fast a quench leaves more disorder than a real glass has, and the composition may really crystallise or unmix. VASP then calculated the cells in r²SCAN+rVV10 at one k-point, without spin. A learned potential proposes how the ions follow a strain or a field, and directions in which it slides are pinned. That can leave one cell's modulus a fifth too high. The moduli are Voigt's averages, an upper bound. Neighbours are counted within 0.4 Å of the sum of their covalent radii but not across four-membered rings, and their means are over the atoms. The mean bond length averages each kind of bond's median. The formation energy is from the elements' crystals and molecules, with no correction. The electrons' responses are plain r²SCAN's. The spectrum is of independent electrons on a finer mesh, with the empty bands raised by HSE06's shift. Tauc's line is fitted where α is 100,000 to 400,000 per cm. The index is at 1550 nm, from that spectrum alone. The index leaves out the defects' absorption, below the Tauc gap or under 0.25 eV in r²SCAN. A nearly gapless cell's index can be a fifth from the others'.", "check_against_measurements": {"summary": "Against measurements on chalcogenide films and glasses, this method's mean error, and its root-mean-square error in a change, were: density 3% low and 4% (32 cases, and 1 with no value); Young's modulus 14% low and 20% (32 cases); index 7% high and 11% (18 cases); dielectric constant κ 4% high and 24% (8 cases, and 2 with no value); Tauc gap 22% low and 29% (27 cases). Over amorphous materials of all sorts, they were 1% high and 2% for 50 bond lengths, and 1% high and 13% for 53 coordination numbers. Between like materials the Tauc gap did no better than predicting no change. There were too few cases to judge dielectric constant κ. No formation energy or thermal conductivity was compared.", "properties": {"density": {"bar": "met", "least_change_taken_as_resolved": "10%"}, "Young's modulus": {"bar": "missed, with an error in a change of 20%, against a bar of 13% and 44% for predicting no change", "least_change_taken_as_resolved": "22%"}, "refractive index": {"bar": "missed, with an error in a change of 11%, against a bar of 3.5% and 22% for predicting no change", "least_change_taken_as_resolved": "13%"}, "mean bond length": {"bar": "missed, with an error in a change of 2.7% among films, against a bar of 2% and 22% for predicting no change", "least_change_taken_as_resolved": "4%"}, "mean coordination number": {"bar": "missed, with an error in a change of 13% (15% among films), against a bar of 10% and 69% for predicting no change", "least_change_taken_as_resolved": "17%"}}, "failed": {"Tauc gap, between like materials": "an error in a change of 29%, against a bar of 9% and 24% for predicting no change"}}, "atoms_in_the_cell": {"Ge": 21, "S": 79}, "density_g_per_cm3": 2.538, "youngs_modulus_gpa": 11.173, "mean_coordination": 2.42, "mean_bond_length_angstrom": 2.186, "formation_energy_ev_per_atom": -0.154, "static_dielectric_constant": 5.576, "refractive_index": 2.096, "bulk_modulus_gpa": 11.007, "shear_modulus_gpa": 4.198, "electronic_dielectric_constant": 4.514, "hse06_gap_between_levels_at_gamma_ev": 2.742, "failures": [], "structure_from_the_learned_potential": {"cubic_cell_side_angstrom": 14.005, "positions_angstrom": {"Ge": [[6.238, 1.942, 1.744], [9.54, 12.876, 12.808], [6.894, 10.777, 13.701], [3.748, 13.369, 5.92], [6.488, 12.95, 6.591], [5.335, 4.874, 9.164], [11.543, 0.125, 1.461], [1.701, 1.648, 4.345], [3.138, 6.697, 1.124], [11.886, 2.138, 8.8], [0.369, 2.994, 6.591], [2.765, 5.817, 10.256], [5.285, 8.557, 0.538], [1.543, 11.44, 7.839], [7.35, 6.417, 6.763], [9.309, 2.416, 2.89], [9.153, 0.557, 7.197], [11.967, 7.649, 13.739], [8.943, 8.056, 5.124], [6.19, 0.075, 12.763], [1.976, 8.118, 7.504]], "S": [[2.881, 8.178, 4.218], [10.234, 10.117, 11.083], [8.225, 4.322, 2.382], [10.961, 2.269, 1.401], [7.363, 9.014, 8.967], [2.627, 13.627, 4.043], [7.257, 3.65, 0.687], [3.287, 7.094, 5.92], [10.011, 9.107, 6.845], [12.037, 12.343, 4.189], [9.698, 5.735, 12.622], [5.035, 11.525, 5.729], [8.692, 2.507, 6.179], [5.002, 0.501, 0.616], [8.922, 11.36, 0.314], [2.016, 12.323, 12.356], [1.723, 7.088, 2.928], [13.727, 2.333, 13.258], [13.112, 6.287, 1.116], [6.762, 8.706, 12.886], [8.32, 0.746, 12.858], [1.93, 2.64, 2.333], [1.609, 5.677, 12.224], [10.298, 2.556, 4.881], [5.887, 4.774, 6.996], [11.753, 7.986, 3.647], [9.561, 12.062, 10.73], [5.09, 1.212, 11.166], [0.932, 13.839, 11.528], [12.323, 9.818, 0.078], [5.283, 6.73, 1.786], [13.556, 12.062, 2.841], [11.308, 0.302, 7.644], [3.528, 3.881, 2.755], [8.567, 12.936, 5.798], [10.893, 4.031, 7.987], [3.228, 8.455, 13.738], [13.7, 13.98, 2.109], [13.597, 1.587, 5.039], [13.511, 10.232, 10.316], [5.051, 2.746, 3.484], [4.738, 6.839, 10.085], [11.625, 9.735, 9.655], [1.462, 1.657, 12.405], [6.788, 12.739, 8.793], [8.084, 7.154, 8.803], [5.743, 10.47, 1.583], [3.364, 3.852, 9.354], [9.855, 8.695, 3.178], [6.911, 3.839, 10.419], [0.095, 2.331, 8.7], [0.434, 9.678, 13.974], [12.523, 3.245, 11.876], [5.884, 11.979, 12.136], [8.64, 10.275, 7.706], [12.522, 6.857, 11.695], [11.354, 1.793, 10.951], [1.211, 11.532, 0.137], [9.758, 7.335, 13.919], [1.135, 6.763, 9.07], [0.809, 10.706, 5.847], [6.74, 8.171, 5.5], [9.16, 5.865, 5.559], [7.754, 0.545, 8.978], [13.898, 11.955, 9.274], [0.086, 8.913, 6.567], [2.494, 13.436, 7.763], [12.468, 5.314, 8.053], [2.955, 9.859, 8.522], [10.483, 12.694, 2.88], [5.38, 0.844, 6.242], [10.595, 6.585, 10.992], [11.942, 6.134, 2.808], [2.528, 2.892, 6.015], [2.704, 4.892, 13.765], [13.479, 5.056, 6.287], [11.63, 13.344, 13.385], [7.828, 0.77, 2.766], [5.661, 3.073, 11.839]]}}, "structure_relaxed_by_dft": {"cubic_cell_side_angstrom": 13.846, "positions_angstrom": {"Ge": [[6.175, 1.964, 1.687], [9.461, 12.714, 12.625], [6.823, 10.625, 13.524], [3.68, 13.221, 5.832], [6.412, 12.767, 6.499], [5.287, 4.826, 9.02], [11.474, 0.172, 1.423], [1.634, 1.63, 4.294], [3.102, 6.536, 1.14], [11.718, 2.165, 8.737], [0.359, 3.005, 6.561], [2.711, 5.76, 10.154], [5.221, 8.406, 0.52], [1.467, 11.316, 7.746], [7.292, 6.334, 6.613], [9.235, 2.432, 2.84], [9.054, 0.544, 7.094], [11.782, 7.484, 13.638], [8.901, 8.0, 5.005], [6.12, 0.083, 12.567], [1.945, 8.006, 7.42]], "S": [[2.941, 8.073, 4.207], [10.067, 9.927, 10.927], [8.142, 4.338, 2.333], [10.888, 2.318, 1.341], [7.248, 8.885, 8.826], [2.597, 13.482, 3.93], [7.215, 3.647, 0.618], [3.321, 6.976, 5.909], [9.972, 8.971, 6.79], [11.953, 12.206, 4.146], [9.5, 5.62, 12.434], [4.933, 11.355, 5.636], [8.553, 2.492, 6.084], [4.925, 0.514, 0.578], [8.846, 11.217, 0.308], [2.027, 12.142, 12.274], [1.715, 7.033, 2.942], [13.606, 2.285, 13.145], [13.017, 6.174, 1.157], [6.663, 8.566, 12.675], [8.249, 0.76, 12.675], [1.861, 2.648, 2.293], [1.56, 5.576, 12.117], [10.198, 2.578, 4.848], [5.818, 4.69, 6.845], [11.717, 7.996, 3.667], [9.453, 11.884, 10.551], [4.992, 1.227, 10.992], [0.996, 13.674, 11.383], [12.109, 9.671, 0.13], [5.249, 6.606, 1.81], [13.423, 11.915, 2.785], [11.207, 0.305, 7.57], [3.435, 3.887, 2.768], [8.499, 12.753, 5.698], [10.69, 4.011, 7.907], [3.164, 8.26, 13.549], [13.633, 13.838, 2.046], [13.397, 1.553, 5.054], [13.341, 10.172, 10.338], [4.997, 2.77, 3.437], [4.676, 6.801, 9.913], [11.525, 9.508, 9.599], [1.491, 1.648, 12.243], [6.687, 12.574, 8.713], [7.991, 7.046, 8.688], [5.671, 10.326, 1.567], [3.312, 3.796, 9.234], [9.848, 8.726, 3.102], [6.866, 3.831, 10.312], [0.092, 2.385, 8.684], [0.385, 9.509, 0.029], [12.376, 3.225, 11.813], [5.807, 11.825, 11.955], [8.594, 10.145, 7.613], [12.372, 6.688, 11.61], [11.177, 1.807, 10.882], [1.194, 11.343, 0.187], [9.579, 7.16, 13.818], [1.051, 6.712, 9.019], [0.755, 10.603, 5.739], [6.69, 8.129, 5.388], [9.099, 5.785, 5.385], [7.625, 0.554, 8.859], [13.664, 11.827, 9.185], [0.078, 8.773, 6.416], [2.404, 13.327, 7.659], [12.278, 5.294, 8.011], [2.899, 9.754, 8.446], [10.381, 12.659, 2.87], [5.326, 0.843, 6.182], [10.443, 6.499, 10.866], [11.88, 6.118, 2.883], [2.512, 2.876, 5.942], [2.652, 4.744, 13.625], [13.268, 5.047, 6.236], [11.554, 13.165, 13.208], [7.755, 0.78, 2.733], [5.578, 3.075, 11.7]]}}, "run_times": ["melt and quench on a learned NEP in LAMMPS, and an anneal on PET-MAD-S 1.6, 6 runs (100 atoms): 1,115 to 1,192 s each on 4 vCPUs (AMD EPYC).", "r²SCAN+rVV10 relaxation in VASP, 6 runs (100 atoms): 334 to 963 s each on 16 vCPUs (AMD EPYC, Intel Xeon).", "r²SCAN response to a field in VASP, 4 runs (100 atoms): 1,026 to 2,479 s each on 16 vCPUs (AMD EPYC, Intel Xeon).", "r²SCAN+rVV10 force constants in VASP, 4 runs (100 atoms): 378 to 603 s each on 16 vCPUs (AMD EPYC, Intel Xeon).", "r²SCAN+rVV10 elastic constants in VASP, with no result: 772 s on 16 vCPUs (Intel Xeon).", "HSE06 levels in VASP, 4 runs (100 atoms): 124 to 164 s each on 16 vCPUs (AMD EPYC, Intel Xeon).", "r²SCAN optical spectrum in VASP, 4 runs (100 atoms): 409 to 645 s each on 16 vCPUs (AMD EPYC, Intel Xeon).", "r²SCAN+rVV10 elastic constants in VASP, 5 runs (100 atoms): 797 to 1,069 s each on 16 vCPUs (AMD EPYC, Intel Xeon)."]}